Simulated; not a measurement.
{"formula": "HfPd5Au6", "space_group": "Immm", "property": "Bader charges", "method": {"name": "r²SCAN, with Bader's analysis of the density", "program": "our DFT code", "known_error": "In our tests on over 100 crystals, our DFT code's and VASP's mean charges of an element differed by 0.01 e in the median, and by about 0.3 e at most, in perchlorates, where our DFT code's match a calculation with all the electrons."}, "notes": ["Sites are numbered by element in the order of the structure's list, and are given only where an element's atoms differ by 0.05 e or more.", "A Bader charge is not an oxidation state: in a salt it's usually smaller, and in an alloy it also counts how the atoms share the space.", "Our own script averages the atoms' charges, and gives any maximum of the density on a bond between two like atoms of a non-metal or metalloid to those atoms.", "Electrons between the atoms, as in an electride, count as an atom's unless the density has a maximum there.", "The values leave out spin–orbit coupling."], "values": {"mean_charges_e": {"Hf": 1.98, "Pd": -0.07, "Au": -0.27}, "charges_of_unlike_sites_e": {"Pd1": 0.01, "Pd2": 0.03, "Pd3": -0.21, "Au1": -0.34, "Au2": -0.24}, "mean_basin_volumes_Å3": {"Hf": 12.1, "Pd": 15.6, "Au": 17.9}}, "structure": {"cell": {"a": 4.042, "b": 8.015, "c": 12.223}, "sites": [["Hf", "2a", 0, 0, 0], ["Pd", "2d", 0.5, 0, 0.5], ["Pd", "4i", 0, 0, 0.3317], ["Pd", "4j", 0.5, 0, 0.1576], ["Au", "4h", 0, 0.242, 0.5], ["Au", "8l", 0, 0.2522, 0.1674]], "relaxed_in": "r²SCAN", "starting_structure": "a calculated one from the Alexandria database"}, "ground_state": {"method": "r²SCAN", "program": "our DFT code", "energy_above_hull_meV_per_atom": 57, "magnetic_order": "none"}, "run_times": {"this_property": ["Our DFT code, r²SCAN single point with Bader charges (12 atoms, 432 k-points): 97 s on 4 vCPUs (Intel Xeon)."]}}